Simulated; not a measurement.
{"subject": "A step of wet etching: the Ge–Ge bond of GeH(GeH₃)(OH)–GeH₃, attacked in water by H₂O₂ with F⁻, as an oxidant, with 3 further water molecules", "context": "The cluster is a free molecule that stands for one site of germanium, with no lattice to hold it. The etchant is met in buffered HF with H₂O₂. Clusters and etchants are crossed systematically, so this needn't be a workable etch, and one step's rate isn't a film's etch rate.", "cluster_smiles": "[OH][GeH:1]([GeH3])[GeH3:2]", "etchant_smiles": "[OH:3][OH:4].[F-]", "numbered_atoms": "1 is the centre, 2 leaves it, and 3 or an atom like it attacks, and parts from 4. Protons on N, O, S and halogens are free to move, so the names are of the starting forms.", "total_charge": -1, "method": {"search": "A learned potential (OrbMol-v2), with a correction for the solvent that we fitted to DFT, searched at random for the complexes, intermediates and saddles, with protons passing directly or by way of the other molecules. It kept only paths on which the named etchant breaks the named bond, though a water may bind the centre too, and which leave the cluster's other bonds whole. So an attack by another of the molecules, on another bond or on a capping group may be faster. Most of that search ran on a quicker network that we taught to copy the potential, which then refined the lowest. All structures are closed shells, so no path by way of radicals, or of the solid's own electrons and holes, was searched.", "structures_and_vibrations": "B3LYP-D4 in PySCF, in a C-PCM continuum of water with SMD's radii (but at least 2 Å for metals), then converged the lowest candidates, followed each saddle downhill to both its ends by relaxations in short steps, and gave the vibrations, by differences of its forces. Its basis is def2-SVP on H to F, and def2-TZVP on heavier atoms without the main groups' f functions, with diffuse functions on N, chalcogens and halogens. Every structure, vibration and energy here is from DFT or beyond. ", "energies": "Final energies are single points by PySCF, in the def2-TZVPD basis with density fitting, in SMD's continuum of water at 25 °C, with SMD18's radii for Br and I and at least 2 Å for each metal. Elements past Kr have def2's scalar-relativistic core potentials, and there is no other relativity, no spin–orbit coupling and no counterpoise correction. The second continuum is C-PCM, with 1.2 times the van der Waals radii (1.32 Å for H, and at least 2.4 Å for metals) and no surface tensions. The values in a vacuum are on the same structures. There most ions with two or more negative charges don't bind their last electrons, which only the basis holds in. CCSD(T) is a composite estimate of its basis limit in a vacuum, with ωB97M-V's solvation energy added: Hartree–Fock in quadruple zeta, MP2's correlation extrapolated from triple and quadruple zeta (both by PySCF), and Psi4's DLPNO-CCSD(T) less its local MP2 in triple zeta, with its normal cut-offs, but for a tight one on pairs and looser ones on triples. The bases are jun-cc-pV(n+d)Z for H, B to F and Al to Cl, cc-pwCVnZ for the d block, and aug-cc-pwCVnZ less its highest diffuse shell for the heavier p block, with core potentials from Cu on. The d block's outer cores and the heavier p block's d shells are correlated, and other cores are frozen. On 14 small reactions of ours, the local approximation was 0.014 eV (0.6% of their mean size) from canonical CCSD(T) on average, and at most 0.04 eV (3%), and bound every complex a little too weakly.", "charges_and_bond_orders": "Charges, Wiberg's bond orders (both in intrinsic atomic orbitals) and frontier levels are ωB97M-V's in SMD. Atoms are numbered by their lines in that point's own structure, and angles are in degrees.", "free_energies": "A free energy adds to each method's energy the zero-point and thermal terms of a rigid rotor and harmonic oscillator, with Grimme's free-rotor entropy for soft modes, at 1 mol/L. Each state is the lowest arrangement that was found for it, with no symmetry number or entropy of conformers, so values are for one bond. Changes of conformer and of hydrogen bonds, the moves of protons away from an intermediate's centre or within the reactants' and products' complexes, and a metal's uptake of water are all taken to be fast.", "barriers_and_rates": "The barrier is the largest rise in free energy along the path, from the separate reactants, their complex, or any intermediate that is reached before that rise's top. B3LYP-D4, with estimated thermal terms, judges which minima off the path are so reached. But where such a minimum seemed deep enough to raise the barrier, and its way in lay within about 30 kJ/mol of that top, ωB97M-V at 25 °C settles it for all methods. Every method's barrier is along the path that is lowest by ωB97M-V, which needn't be its own lowest. Rates are Eyring's, with no tunnelling or recrossing. The continuum is that of pure water at 25 °C at every temperature, which is a rough stand-in for a hot or concentrated bath, and its own entropy is counted in the energy. Bringing molecules together costs a gas's entropy here, so a barrier from the separate reactants probably grows too fast with temperature, by roughly 15 kJ/mol in 100 K, and these rates give no reliable activation energy."}, "known_errors": "These calculations missed their check against measurements, in every method. On 31 measured rates of molecules in water, ωB97M-V's barriers are 13 kJ/mol (17%) off on average, which is over a hundredfold in rate. It orders 49 of 53 clearly different pairs of molecules' rates rightly, but its differences are about as far off as the measured ones are large. Against 19 etch rates of Si, Ge and their compounds, each taken as one site's barrier, it's 27 kJ/mol (30%) off, and orders only 16 of 21 clear pairs rightly, so it doesn't predict selectivities. Its 22 activation energies are 30 kJ/mol (51%) too low on average. No molecule tested an oxidation, fluoride's attack on Si, or any bond of Si or Ge but Si–O, and nothing tested HfO₂, ZrO₂, a low-k film or any III–V compound but AlN. For bonds of Ge, ωB97M-V rightly makes SiGe slower than Si in TMAH, but with a barrier 40 kJ/mol (46%) too high. That of Ge in H₂O₂ is 57 (83%) too high, which wrongly makes it slower than Si there, though it really etches far faster. In our oxidations by peroxides, ωB97M-V is on average 14 kJ/mol (about 12% of the barrier) above CCSD(T) at 100 highest saddles whose O–O is over 1.7 Å, by up to 49, but on average level with it at 292 shorter ones. So a barrier with a long O–O is probably too high, and its choice between two mechanisms with unlike O–O lengths is unreliable. The products' complex is the lowest oxidised form that was found, which may lie further steps beyond the last saddle. In our own tests, three new searches in place of the one, with an earlier and less thorough way of following them up, moved 102 barriers by 4 kJ/mol (6%) on average, 13 of them by over 10, and by at most 26. Converging and vibrating the structures again in a triple-zeta basis on every atom moved 21 smaller cases' barriers by 1.2 kJ/mol (1.4%) on average, and by at most 4. The forces leave out the grid's response. Adding it, on a finer grid, moved 34 structures' free energies by 0.3 kJ/mol on average (0.4% of a typical barrier), and by at most 3.", "separate_reactants": {"about": "The zero of every level is the cluster alone at 1 mol/L, and the etchant together with its waters at 1 mol/L, each in the continuum. That leaves out the coming together of F⁻ and H₂O₂ from a dilute bath, whose free energy is −6 kJ/mol by ωB97M-V at 1 mol/L, from three waters round each. The etchant's waters are arranged as in a further search, for forms with fewer hydrogen bonds, whose softer vibrations lower the free energy. ", "cluster": {"centre": "Ge2", "centre's_charge": 0.59, "centre's_neighbours": [{"atoms": "Ge2–Ge4", "group": "GeH₃, which leaves", "length_ang": 2.443, "bond_order": 0.96, "charge": 0.25}, {"atoms": "Ge2–O1", "group": "OH", "length_ang": 1.845, "bond_order": 0.73, "charge": -0.89, "hydrogen_bonds_accepted": 0, "angle_from_the_leaving_atom": 108}, {"atoms": "Ge2–Ge3", "group": "GeH₃", "length_ang": 2.444, "bond_order": 0.96, "charge": 0.25, "angle_from_the_leaving_atom": 114}, {"atoms": "Ge2–H6", "group": "H", "length_ang": 1.544, "bond_order": 0.95, "charge": -0.09, "angle_from_the_leaving_atom": 112}], "highest_filled_eV": -9.004, "lowest_empty_eV": 1.026}, "etchant_with_its_waters": {"molecules": "H₂O₂ + F⁻ + 3 H₂O", "highest_filled_eV": -10.671, "imaginary_modes_counted_as_real_per_cm": ["10i"]}}, "mechanism": "oxidation in one step", "lowest_path_found": [{"point": "the reactants' complex", "molecules": "Ge₃H₈O + H₂O₂ + F⁻ + 3 H₂O", "free_energy_at_25_C_kJ_per_mol": {"ωB97M-V": 36.4, "PBE0-D3(BJ)": 29.5, "r²SCAN-D4": 28.2, "LC-ωPBE-D3(BJ)": 38.6, "ωB97M-V in C-PCM": 33.3}, "energy_without_thermal_terms_by_ωB97M-V_kJ_per_mol": -47.8, "centre": "Ge2", "centre's_charge": 0.57, "centre's_neighbours": [{"atoms": "Ge2–Ge4", "group": "GeH₃, which leaves", "length_ang": 2.44, "bond_order": 0.97, "charge": 0.27}, {"atoms": "Ge2–O1", "group": "OH", "length_ang": 1.841, "bond_order": 0.73, "charge": -0.84, "hydrogen_bonds_accepted": 1, "angle_from_the_leaving_atom": 106}, {"atoms": "Ge2–Ge3", "group": "GeH₃", "length_ang": 2.442, "bond_order": 0.96, "charge": 0.26, "angle_from_the_leaving_atom": 115}, {"atoms": "Ge2–H12", "group": "H", "length_ang": 1.55, "bond_order": 0.93, "charge": -0.1, "angle_from_the_leaving_atom": 111}]}, {"point": "saddle 1", "what": "Between the two ends of its descents, Ge2–O5 forms, Ge4–O5 forms, Ge2–Ge4 breaks, O5–O6 breaks, H11 moves from F7 to O1, H19 moves from O1 to O9 and H24 moves from O9 to O6.", "unstable_mode_per_cm": "487i", "that_mode_mostly_changes": ["O5–O6", "Ge4–O5"], "free_energy_at_25_C_kJ_per_mol": {"ωB97M-V": 165.7, "PBE0-D3(BJ)": 146.1, "r²SCAN-D4": 106.1, "LC-ωPBE-D3(BJ)": 195.4, "ωB97M-V in C-PCM": 151.4}, "energy_without_thermal_terms_by_ωB97M-V_kJ_per_mol": 87.2, "centre": "Ge2", "centre's_charge": 0.74, "centre's_neighbours": [{"atoms": "Ge2–Ge4", "group": "GeH₃(O), which leaves", "length_ang": 2.593, "bond_order": 0.66, "charge": 0.25}, {"atoms": "Ge2–O1", "group": "OH₂", "length_ang": 1.952, "bond_order": 0.53, "charge": -0.72, "hydrogen_bonds_accepted": 0, "angle_from_the_leaving_atom": 136}, {"atoms": "Ge2–Ge3", "group": "GeH₃", "length_ang": 2.498, "bond_order": 0.86, "charge": 0.18, "angle_from_the_leaving_atom": 96}, {"atoms": "Ge2–O5", "group": "O(Ge)(O)", "length_ang": 1.941, "bond_order": 0.53, "charge": -0.55, "hydrogen_bonds_accepted": 1, "angle_from_the_leaving_atom": 64}, {"atoms": "Ge2–H12", "group": "H", "length_ang": 1.548, "bond_order": 0.92, "charge": -0.11, "angle_from_the_leaving_atom": 116}], "other_changing_bonds": [{"atoms": "O1–H11", "length_ang": 1.1, "bond_order": 0.54}, {"atoms": "Ge4–O5", "length_ang": 2.459, "bond_order": 0.23}, {"atoms": "O5–O6", "length_ang": 1.692, "bond_order": 0.74}, {"atoms": "F7–H11", "length_ang": 1.275, "bond_order": 0.29}]}, {"point": "the products' complex", "molecules": "Ge₃H₈O₂ + F⁻ + 4 H₂O", "free_energy_at_25_C_kJ_per_mol": {"ωB97M-V": -334.9, "PBE0-D3(BJ)": -321.8, "r²SCAN-D4": -336.4, "LC-ωPBE-D3(BJ)": -328.8, "ωB97M-V in C-PCM": -339.1}, "energy_without_thermal_terms_by_ωB97M-V_kJ_per_mol": -423.2, "centre": "Ge2", "centre's_charge": 1.02, "centre's_neighbours": [{"atoms": "Ge2–Ge4", "group": "GeH₃(O), which leaves", "length_ang": 3.267, "bond_order": 0, "charge": 0.81}, {"atoms": "Ge2–O1", "group": "OH", "length_ang": 1.81, "bond_order": 0.77, "charge": -0.88, "hydrogen_bonds_accepted": 1}, {"atoms": "Ge2–Ge3", "group": "GeH₃", "length_ang": 2.433, "bond_order": 0.94, "charge": 0.26}, {"atoms": "Ge2–O5", "group": "O(Ge)", "length_ang": 1.817, "bond_order": 0.73, "charge": -0.93, "hydrogen_bonds_accepted": 1}, {"atoms": "Ge2–H12", "group": "H", "length_ang": 1.54, "bond_order": 0.91, "charge": -0.1}]}], "barrier": {"at_25_C_kJ_per_mol": {"ωB97M-V": 165.7, "PBE0-D3(BJ)": 146.1, "r²SCAN-D4": 106.1, "LC-ωPBE-D3(BJ)": 195.4, "ωB97M-V in C-PCM": 151.4}, "range_over_the_methods_kJ_per_mol": 89.3, "that_range_as_percent_of_ωB97M-V's_barrier": 54, "by_ωB97M-V_it_runs": "from the separate reactants to saddle 1", "its_parts_by_ωB97M-V_kJ_per_mol": {"energy_in_a_vacuum": 6.6, "the_continuum": 80.6, "zero_point_energy": 6.4, "thermal_enthalpy": -8.7, "minus_T_times_entropy": 80.8}, "the_same_rise_by_the_structures'_B3LYP-D4_kJ_per_mol": 141.8}, "rates": [{"celsius": 25, "barrier_by_ωB97M-V_kJ_per_mol": 165.7, "log10_of_the_rate_per_second_with_1_mol_per_L_of_etchant_with_its_parts_together": {"ωB97M-V": -16.2, "PBE0-D3(BJ)": -12.8, "r²SCAN-D4": -5.8, "LC-ωPBE-D3(BJ)": -21.4, "ωB97M-V in C-PCM": -13.7}}, {"celsius": 80, "barrier_by_ωB97M-V_kJ_per_mol": 179.7, "log10_of_the_rate_per_second_with_1_mol_per_L_of_etchant_with_its_parts_together": {"ωB97M-V": -13.7, "PBE0-D3(BJ)": -10.8, "r²SCAN-D4": -4.9, "LC-ωPBE-D3(BJ)": -18.1, "ωB97M-V in C-PCM": -11.6}}], "another_path": {"mechanism": "oxidation in several steps", "points": ["the reactants' complex", {"point": "saddle 2", "what": "Between the two ends of its descents, Ge2–O5 forms, H21 moves from O5 to O8 and H22 moves from O8 to F7.", "unstable_mode_per_cm": "342i", "that_mode_mostly_changes": ["O8–H22", "O5–H21", "F7–H22", "O8–H21"], "free_energy_at_25_C_kJ_per_mol": {"ωB97M-V": 76.9, "PBE0-D3(BJ)": 72.8, "r²SCAN-D4": 64.0, "LC-ωPBE-D3(BJ)": 78.1, "ωB97M-V in C-PCM": 73.9}, "energy_without_thermal_terms_by_ωB97M-V_kJ_per_mol": 15.1, "note": "By ωB97M-V, with the thermal terms, it lies under a neighbouring minimum, and so is no barrier from that side.", "centre": "Ge2", "centre's_charge": 0.56, "centre's_neighbours": [{"atoms": "Ge2–Ge4", "group": "GeH₃, which leaves", "length_ang": 2.437, "bond_order": 0.96, "charge": 0.25}, {"atoms": "Ge2–O1", "group": "OH", "length_ang": 1.914, "bond_order": 0.6, "charge": -0.88, "hydrogen_bonds_accepted": 1, "angle_from_the_leaving_atom": 102}, {"atoms": "Ge2–Ge3", "group": "GeH₃", "length_ang": 2.434, "bond_order": 0.97, "charge": 0.26, "angle_from_the_leaving_atom": 118}, {"atoms": "Ge2–O5", "group": "O(O)", "length_ang": 2.5, "bond_order": 0.17, "charge": -0.49, "hydrogen_bonds_accepted": 2, "angle_from_the_leaving_atom": 83}, {"atoms": "Ge2–H12", "group": "H", "length_ang": 1.542, "bond_order": 0.93, "charge": -0.09, "angle_from_the_leaving_atom": 116}], "other_changing_bonds": [{"atoms": "O5–H21", "length_ang": 1.349, "bond_order": 0.31}, {"atoms": "F7–H22", "length_ang": 1.119, "bond_order": 0.43}, {"atoms": "O8–H21", "length_ang": 1.104, "bond_order": 0.54}, {"atoms": "O8–H22", "length_ang": 1.234, "bond_order": 0.4}]}, {"point": "intermediate 1", "what": "an adduct", "molecules": "Ge₃H₉O₃⁻ + HF + 3 H₂O", "free_energy_at_25_C_kJ_per_mol": {"ωB97M-V": 80.2, "PBE0-D3(BJ)": 78.1, "r²SCAN-D4": 69.9, "LC-ωPBE-D3(BJ)": 84.5, "ωB97M-V in C-PCM": 75.7}, "energy_without_thermal_terms_by_ωB97M-V_kJ_per_mol": 11.7, "centre": "Ge2", "centre's_charge": 0.56, "centre's_neighbours": [{"atoms": "Ge2–Ge4", "group": "GeH₃, which leaves", "length_ang": 2.439, "bond_order": 0.96, "charge": 0.24}, {"atoms": "Ge2–O1", "group": "OH", "length_ang": 1.946, "bond_order": 0.55, "charge": -0.9, "hydrogen_bonds_accepted": 1, "angle_from_the_leaving_atom": 99}, {"atoms": "Ge2–Ge3", "group": "GeH₃", "length_ang": 2.437, "bond_order": 0.96, "charge": 0.26, "angle_from_the_leaving_atom": 119}, {"atoms": "Ge2–O5", "group": "O(O)", "length_ang": 2.323, "bond_order": 0.24, "charge": -0.51, "hydrogen_bonds_accepted": 2, "angle_from_the_leaving_atom": 85}, {"atoms": "Ge2–H12", "group": "H", "length_ang": 1.543, "bond_order": 0.93, "charge": -0.1, "angle_from_the_leaving_atom": 117}]}, {"point": "saddle 3", "what": "Between the two ends of its descents, Ge4–O5 forms, Ge2–Ge4 breaks, O5–O6 breaks, H11 moves from F7 to O1, H19 moves from O1 to O9 and H24 moves from O9 to O6.", "unstable_mode_per_cm": "487i", "that_mode_mostly_changes": ["O5–O6", "Ge4–O5"], "free_energy_at_25_C_kJ_per_mol": {"ωB97M-V": 168.1, "PBE0-D3(BJ)": 148.7, "r²SCAN-D4": 108.6, "LC-ωPBE-D3(BJ)": 198.6, "ωB97M-V in C-PCM": 150.3}, "energy_without_thermal_terms_by_ωB97M-V_kJ_per_mol": 91.2, "centre": "Ge2", "centre's_charge": 0.74, "centre's_neighbours": [{"atoms": "Ge2–Ge4", "group": "GeH₃(O), which leaves", "length_ang": 2.594, "bond_order": 0.66, "charge": 0.26}, {"atoms": "Ge2–O1", "group": "OH₂", "length_ang": 1.951, "bond_order": 0.53, "charge": -0.72, "hydrogen_bonds_accepted": 0, "angle_from_the_leaving_atom": 135}, {"atoms": "Ge2–Ge3", "group": "GeH₃", "length_ang": 2.498, "bond_order": 0.86, "charge": 0.18, "angle_from_the_leaving_atom": 97}, {"atoms": "Ge2–O5", "group": "O(Ge)(O)", "length_ang": 1.942, "bond_order": 0.53, "charge": -0.55, "hydrogen_bonds_accepted": 1, "angle_from_the_leaving_atom": 64}, {"atoms": "Ge2–H12", "group": "H", "length_ang": 1.548, "bond_order": 0.92, "charge": -0.11, "angle_from_the_leaving_atom": 116}], "other_changing_bonds": [{"atoms": "O1–H11", "length_ang": 1.098, "bond_order": 0.54}, {"atoms": "Ge4–O5", "length_ang": 2.456, "bond_order": 0.23}, {"atoms": "O5–O6", "length_ang": 1.693, "bond_order": 0.74}, {"atoms": "F7–H11", "length_ang": 1.278, "bond_order": 0.29}]}, "the products' complex"], "barrier_at_25_C_kJ_per_mol": {"ωB97M-V": 168.1, "PBE0-D3(BJ)": 148.7, "r²SCAN-D4": 108.6, "LC-ωPBE-D3(BJ)": 198.6, "ωB97M-V in C-PCM": 150.3}}, "net_reaction": {"about": "That bond's reaction with the neutral reagent, between separate molecules in the continuum with no explicit water, each at 1 mol/L but for water, which is pure. The path's own products may differ from these, as by taking up water. Against eight measured equilibria, ωB97M-V's net reactions are 28 kJ/mol (109%) too favourable for the four in which HF replaces a borate's OH, and 6 (47%) off on average for the rest.", "smiles": "OO + [OH][GeH]([GeH3])[GeH3] >> O + [OH][GeH]([GeH3])[O][GeH3]", "free_energy_at_25_C_kJ_per_mol": {"ωB97M-V": -367.7, "PBE0-D3(BJ)": -350.6, "r²SCAN-D4": -360.7, "LC-ωPBE-D3(BJ)": -366.3, "CCSD(T)": -373.7, "ωB97M-V in C-PCM": -362.1}, "energy_without_thermal_terms_by_ωB97M-V_kJ_per_mol": -383.4}, "other_saddles_or_held_points": {"about": "These are the structures' own B3LYP-D4 energies, with no thermal terms, above the reactants' complex. None is on the paths above.", "list": [{"between": ["the reactants' complex", "an adduct"], "is_a_saddle": false, "energy_kJ_per_mol": 42.1, "changing_bonds_ang": ["Ge–F 3.37"]}, {"between": ["the reactants' complex", "an adduct"], "is_a_saddle": false, "energy_kJ_per_mol": 84.1, "changing_bonds_ang": ["Ge–O 3.46"]}, {"between": ["the products' complex", "a side reaction's product"], "is_a_saddle": true, "energy_kJ_per_mol": 107.6, "changing_bonds_ang": ["O–Ge 1.97", "Ge–Ge 2.64", "Ge–O 2.54", "O–O 1.71"]}, {"between": ["an intermediate with the bond broken and a new group on the centre", "an adduct"], "is_a_saddle": false, "energy_kJ_per_mol": 134.2, "changing_bonds_ang": ["Ge–Ge 3.84"]}]}, "starts_in_the_search": 22102, "series": ["Ge(GeH₃)–GeH₃, with H or OH on the centre, in which what changes is the number of OH groups on the centre", "GeH(GeH₃)(OH)–GeH₃ with each etchant"], "structures_ang": {"the separate cluster": ["O 2.057 -0.289 0.924", "Ge 0.764 0.193 -0.300", "Ge -0.419 -1.825 -1.007", "Ge -0.672 1.883 0.724", "H 1.656 -0.690 1.712", "H 1.636 0.779 -1.431", "H -1.472 -1.474 -2.078", "H 0.562 -2.861 -1.594", "H -1.140 -2.458 0.201", "H -1.389 1.284 1.951", "H 0.155 3.101 1.184", "H -1.737 2.357 -0.285"], "the reactants' complex": ["O 0.002 1.573 0.191", "Ge -1.222 1.426 -1.176", "Ge -0.460 -0.256 -2.775", "Ge -3.349 0.909 -0.099", "O -1.048 -0.905 2.041", "O -0.327 0.279 2.440", "F 3.007 -1.224 0.664", "O 2.503 0.931 -0.629", "O 0.676 -2.288 0.544", "O 2.350 -0.375 3.084", "H 0.923 1.355 -0.116", "H -1.255 2.826 -1.840", "H 0.987 0.013 -3.237", "H -0.524 -1.669 -2.158", "H -1.384 -0.233 -4.010", "H -3.383 1.493 1.326", "H -3.567 -0.614 -0.025", "H -4.499 1.529 -0.919", "H -0.373 -1.422 1.507", "H -0.241 0.799 1.577", "H 2.422 0.685 -1.563", "H 2.728 0.076 -0.152", "H 0.371 -2.177 -0.369", "H 1.599 -1.890 0.563", "H 1.409 -0.146 2.932", "H 2.654 -0.695 2.197"], "saddle 1": ["O 1.153 1.173 0.704", "Ge 0.799 0.516 -1.100", "Ge -0.767 2.395 -1.604", "Ge -0.666 -1.353 -2.141", "O 1.217 -1.301 -0.560", "O 2.589 -1.756 0.319", "F -0.679 2.245 1.770", "O -2.352 0.290 1.317", "O 1.820 -0.625 2.581", "O -0.560 -1.809 1.649", "H 0.313 1.695 1.188", "H 2.111 0.842 -1.853", "H -0.347 3.757 -1.003", "H -2.217 2.100 -1.157", "H -0.799 2.559 -3.145", "H 0.025 -2.448 -2.983", "H -1.664 -2.020 -1.173", "H -1.518 -0.506 -3.133", "H 1.465 0.507 1.384", "H 2.469 -2.716 0.239", "H -1.762 1.071 1.495", "H -2.557 0.355 0.372", "H 0.914 -1.003 2.595", "H 2.237 -1.152 1.846", "H -1.231 -1.094 1.538", "H 0.007 -1.721 0.852"], "the products' complex": ["O 0.538 1.588 -0.350", "Ge -0.547 1.068 -1.703", "Ge 0.719 0.169 -3.576", "Ge -3.092 -0.260 -0.142", "O -1.521 -0.323 -1.058", "O 0.127 -1.155 2.808", "F 2.356 -0.188 0.081", "O -0.718 1.463 2.138", "O 0.390 -1.954 0.144", "O 2.763 -0.215 2.628", "H 1.276 0.923 -0.198", "H -1.500 2.262 -1.900", "H 1.806 1.173 -3.999", "H 1.372 -1.155 -3.144", "H -0.234 -0.086 -4.758", "H -3.456 1.218 0.073", "H -2.850 -1.006 1.178", "H -4.124 -0.984 -1.023", "H -0.337 -1.460 -0.299", "H 1.059 -0.851 2.902", "H -0.295 1.547 1.253", "H -0.496 0.546 2.415", "H 0.115 -1.529 1.894", "H 1.166 -1.337 0.078", "H 2.649 -0.160 1.633", "H 2.830 0.704 2.925"], "saddle 2": ["O 2.557 1.187 -1.700", "Ge 0.981 0.203 -1.239", "Ge -0.271 2.048 -0.264", "Ge 1.879 -1.481 0.276", "O -1.184 -0.924 -0.704", "O -1.380 -2.175 -1.416", "F -3.507 -0.304 2.222", "O -1.536 -1.460 1.663", "O -3.681 0.207 -0.534", "O 3.547 2.122 0.654", "H 3.204 0.615 -2.142", "H 0.564 -0.299 -2.636", "H -0.948 1.611 1.049", "H 0.684 3.221 0.055", "H -1.360 2.562 -1.227", "H 1.258 -2.873 0.016", "H 1.575 -1.098 1.740", "H 3.411 -1.606 0.120", "H -0.773 -1.120 2.157", "H -0.568 -2.675 -1.215", "H -1.346 -1.231 0.600", "H -2.555 -0.845 1.993", "H -2.782 -0.174 -0.702", "H -3.775 0.110 0.435", "H 3.223 1.786 -0.221", "H 2.783 2.593 1.019"], "intermediate 1": ["O 2.476 1.199 -1.683", "Ge 0.884 0.174 -1.234", "Ge -0.302 2.058 -0.240", "Ge 1.897 -1.478 0.247", "O -1.120 -0.896 -0.748", "O -1.286 -2.150 -1.465", "F -3.522 -0.277 2.217", "O -1.489 -1.432 1.706", "O -3.624 0.163 -0.639", "O 3.521 2.037 0.662", "H 3.111 0.644 -2.160", "H 0.539 -0.282 -2.667", "H -1.034 1.635 1.048", "H 0.693 3.182 0.126", "H -1.346 2.645 -1.213", "H 1.255 -2.875 0.073", "H 1.701 -1.065 1.722", "H 3.414 -1.621 -0.009", "H -0.728 -1.079 2.194", "H -0.576 -2.710 -1.103", "H -1.301 -1.226 0.706", "H -2.624 -0.769 2.031", "H -2.706 -0.201 -0.749", "H -3.770 0.106 0.323", "H 3.166 1.730 -0.216", "H 2.768 2.489 1.071"], "saddle 3": ["O 1.129 1.188 0.641", "Ge 0.812 0.546 -1.174", "Ge -0.753 2.426 -1.679", "Ge -0.626 -1.337 -2.231", "O 1.251 -1.271 -0.647", "O 2.632 -1.714 0.225", "F -0.745 2.218 1.677", "O -2.372 0.201 1.384", "O 1.845 -0.612 2.494", "O -0.504 -1.846 1.568", "H 0.271 1.686 1.113", "H 2.130 0.890 -1.909", "H -0.313 3.786 -1.085", "H -2.203 2.152 -1.224", "H -0.787 2.587 -3.220", "H 0.100 -2.370 -3.123", "H -1.574 -2.083 -1.271", "H -1.533 -0.496 -3.178", "H 1.453 0.524 1.318", "H 2.521 -2.675 0.144", "H -1.806 1.008 1.526", "H -2.996 0.194 2.124", "H 0.951 -1.016 2.507", "H 2.275 -1.121 1.753", "H -1.197 -1.147 1.507", "H 0.040 -1.717 0.760"]}, "run_times": ["search by a learned potential (OrbMol-v2) plus a model of solvation, 3 runs (26 atoms): 531 to 810 s each on 32 vCPUs (AMD EPYC, Intel Xeon).", "convergence of saddles, with the descents to their ends, by B3LYP-D4 in C-PCM water, in PySCF, 19 runs (26 atoms): 84 to 3,675 s each on 8 vCPUs (AMD EPYC, Intel Xeon).", "relaxation of the lowest candidates by B3LYP-D4 in C-PCM water, in PySCF, 7 runs (26 atoms): 135 to 2,051 s each on 8 vCPUs (AMD EPYC, Intel Xeon).", "vibrations by B3LYP-D4 in C-PCM water, in PySCF, 6 runs (26 atoms): 681 to 1,040 s each on 32 vCPUs (AMD EPYC, Intel Xeon).", "def2-TZVPD single points in PySCF, in four functionals in SMD water, and in ωB97M-V also in C-PCM and a vacuum, 7 runs (26 atoms): 554 to 947 s each on 8 vCPUs (AMD EPYC, Intel Xeon).", "search by a learned potential (OrbMol-v2) plus a model of solvation, 5 runs (12 to 26 atoms): 18 to 806 s each on 16 vCPUs (AMD EPYC, Intel Xeon).", "relaxed scan of a bond by B3LYP-D4 in C-PCM water, in PySCF (26 atoms): 2,959 s on 8 vCPUs (AMD EPYC).", "relaxation of the lowest candidates by B3LYP-D4 in C-PCM water, in PySCF, 5 runs (3 to 14 atoms): 17 to 292 s each on 4 vCPUs (AMD EPYC, Intel Xeon).", "vibrations by B3LYP-D4 in C-PCM water, in PySCF, 2 runs (12 to 13 atoms): 171 to 214 s each on 16 vCPUs (AMD EPYC, Intel Xeon).", "vibrations by B3LYP-D4 in C-PCM water, in PySCF, 3 runs (3 to 14 atoms): 7 to 247 s each on 4 vCPUs (AMD EPYC).", "search by a learned potential (OrbMol-v2) plus a model of solvation, 2 runs (3 to 4 atoms): 10 to 60 s each on 4 vCPUs (AMD EPYC).", "def2-TZVPD single points in PySCF, in four functionals in SMD water, and in ωB97M-V also in C-PCM and a vacuum, 5 runs (3 to 14 atoms): 18 to 201 s each on 4 vCPUs (AMD EPYC)."]}